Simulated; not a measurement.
{"formula": "RbCuZrSe3", "space_group": "Cmcm", "property": "an insulator's quasiparticle gap, with spin–orbit coupling", "method": {"name": "G₀W₀ with spin–orbit coupling, starting from the crystal as relaxed in r²SCAN+rVV10", "program": "dft", "run_in": "G₀W₀ with spin–orbit coupling", "as_run": ["G₀W₀ from r²SCAN, by the DFT code, on the structure that r²SCAN+rVV10 relaxed in the DFT code, with the screening's full dependence on frequency and without phonons. Each band edge is then moved as spin–orbit coupling moves it in r²SCAN."], "by_quantity": ["band gap, least direct gap: G₀W₀ from r²SCAN, plus r²SCAN's shift by spin–orbit coupling"], "in_general": "One step of many-body perturbation theory corrects the band edges, usually r²SCAN's. With elements beyond Ni, each then moves as spin–orbit coupling moves it in r²SCAN. Excitons and phonons are left out. On 23 heavy-atom crystals it missed measured gaps by 0.2 eV on average and 0.9 at worst, mostly too wide. Beyond those, CsF's was 0.8 too narrow. Those tests extrapolated the basis, where this calculation takes the DFT code's correction for it, and their errors needn't hold where compact d or f levels form a band edge. The DFT code calculates the quasiparticle levels, and r²SCAN's with and without the coupling. Our own scripts extrapolate the first in k-points, apply the DFT code's correction for the incomplete basis, interpolate them onto the crystal's denser bands, and add the coupling's effect.", "caveats": ["No parameter was fitted to measurement, but r²SCAN is G₀W₀'s usual start here because it came nearest to measured gaps in tests, which may have included this crystal."]}, "notes": ["G₀W₀ from r²SCAN, by the DFT code, on the structure that r²SCAN+rVV10 relaxed in the DFT code, with the screening's full dependence on frequency and without phonons. Each band edge is then moved as spin–orbit coupling moves it in r²SCAN."], "caution": "Some of these results are doubtful; see the notes after them.", "values": {"band_gap_by_G₀W₀_plus_r²SCAN's_shift_by_spin–orbit_coupling_in_eV": 1.13, "least_direct_gap_by_G₀W₀_plus_r²SCAN's_shift_by_spin–orbit_coupling_in_eV": 1.13, "excess_of_the_least_direct_gap_over_the_band_gap_by_G₀W₀_plus_r²SCAN's_shift_by_spin–orbit_coupling_in_eV": 0}, "structure": {"cell": {"a": 3.891, "b": 15.067, "c": 10.187}, "sites": [["Rb", "4c", 0, 0.2543, 0.25], ["Cu", "4c", 0, 0.5346, 0.25], ["Zr", "4a", 0, 0, 0], ["Se", "4c", 0, 0.9374, 0.25], ["Se", "8f", 0, 0.3791, 0.5518]], "relaxed_in": "r²SCAN+rVV10", "starting_structure": "a calculated one from the Alexandria database"}, "notes_on_the_results": {"notes": ["Band gap in G₀W₀, with spin–orbit coupling: 1.13 eV, direct, at Γ. Other k-points, in another valley or along a flat band, lie so near an edge in energy that whether the gap is direct is too close to tell. Taken at face value, the conduction band is 0.01 eV higher at the zone-boundary point k = (0, 1, 0) than at Γ. Here k is in the reciprocal axes of the conventional cell. Without the coupling the band gap is 1.16 eV. The steps and the error that follow are of that gap.", "In r²SCAN without rVV10, G₀W₀'s two edge states lie 0.49 eV apart. With bare exact exchange in place of r²SCAN's exchange and correlation they would lie 8.6 eV apart, so screening takes back 7.4 eV. The quasiparticles' weights Z are 0.71 at the top and 0.73 at the bottom.", "Convergence: 48 k-points, with the screening and the empty bands cut off at 100 eV, give an unconverged 0.85 eV between the final edge states. Extrapolating the mesh, from 24 and 48 points, changes that by +0.02 eV. The DFT code's own correction for the incomplete basis, taken from two further runs on that finer mesh, one without it and one with it and with the program's own choice of bands and screening cutoff, changes those states' separation by +0.29 eV. The numerical error is about ±0.25 eV, mostly from the basis. That error's share from the basis isn't measured for this crystal, but is taken as 40% of the correction, and at least 0.25 eV.", "The compact d levels of Cu converge very slowly with the basis in GW, so where they form a band edge, the gap rests on the DFT code's correction for that basis, and may be off by a few tenths of an eV."], "on_the_method": {"caveats": ["The compact d levels of Cu converge very slowly with the basis in GW, so where they form a band edge, the gap rests on the DFT code's correction for that basis, and may be off by a few tenths of an eV.", "The numerical error is about ±0.25 eV, mostly from the basis. That error's share from the basis isn't measured for this crystal, but is taken as 40% of the correction, and at least 0.25 eV."], "uncertainty_of_the_calculation": {"band gap": "0.25 eV"}}}, "run_times": {"this_calculation": ["G₀W₀@r²SCAN quasiparticle energies with their ground state, 2 runs (12 atoms, 766 bands, 100 eV screening cutoff): 19 s (24 k-points) and 33 s (48 k-points) on 16 vCPUs (AMD EPYC).", "G₀W₀@r²SCAN quasiparticle energies without the basis correction, with their ground state (12 atoms, 48 k-points, 766 bands, 100 eV screening cutoff): 69 s on 16 vCPUs (Intel Xeon).", "G₀W₀@r²SCAN quasiparticle energies with the basis correction, with their ground state (12 atoms, 48 k-points, 482 bands, 100 eV screening cutoff): 62 s on 16 vCPUs (Intel Xeon).", "r²SCAN+rVV10 single point with band energies (12 atoms, 80 k-points, bands at 11 k-points): 19 s on 4 vCPUs (Intel Xeon).", "r²SCAN single point, 2 runs (12 atoms): 22 s (48 k-points) and 30 s (144 k-points) on 4 vCPUs (Intel Xeon).", "r²SCAN single point with band energies (12 atoms, 80 k-points, bands at 99 k-points): 20 s on 16 vCPUs (AMD EPYC).", "r²SCAN single point with band energies (12 atoms, 80 k-points, bands at 8 k-points): 15 s on 4 vCPUs (Intel Xeon).", "r²SCAN+SOC single point with band energies (12 atoms, 81 k-points, with a search for the band edges over many further k-points): 15 s on 16 vCPUs (AMD EPYC).", "Together these used 64 vCPU-minutes."]}}